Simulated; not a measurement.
{"fragment": "NiCl", "formula": "NiCl", "covered_by": "Si*, 14 in the cell, or 13.4 a nm²", "face": "δ-Ni₂Si(100)", "about": "Part of a network of reactions for the thermal atomic layer deposition of Ni2Si on itself. The slab was cut from the crystal at rev-vdW-DF2's lattice (a = 5.016, b = 3.715, c = 7.040 Å), and is 6.9 Å thick, with its lowest 44% of atoms held and Ni outermost. In rev-vdW-DF2 it had the lowest surface energy, by only 1 to 3%, of 57 endings of 9 low-index faces that aren't polar, each in its smallest cell, at chemical potentials midway between those of the film's equilibria with its two neighbouring solids. In rev-vdW-DF2's tests of this slab with Cl, CO and an adatom, a finer k-mesh than the energies' moved an energy of adsorption by up to 0.007 eV (0.5%), a wider cell (where the site was the same) by 0.009 eV (0.7%), and more held layers by 0.07 eV (5.0%), where the percentages are of those energies' mean size. The film is taken to be this form of the crystal, though it may grow in another, or be amorphous.", "method": "Plane-wave PAW DFT in our DFT code. rev-vdW-DF2 made the structures and vibrations, from starts that learned potentials proposed, and r²SCAN+rVV10, optB88-vdW and RPBE are single points on those structures. optB88-vdW is close kin to rev-vdW-DF2, so their agreement shows little. RPBE has no dispersion, so it binds large fragments too weakly, to the slab and to each other. A star marks what is adsorbed. Energies are electronic, with no zero-point energy unless they say so. PET-MAD ran with D3 dispersion. The slab is Ni48Si24, with its lowest 32 atoms held, in a cell of 1.05 nm² by 25 Å, with a dipole correction. Its k-mesh is 2×2 shifted for structures and 3×3 for energies, which are extrapolated from a Gaussian smearing of 0.2 eV. Each energy had a search for lower electronic states. rev-vdW-DF2's also tested for a magnet, and the other methods have spin only where it found one. In a bond or a structure the slab's atoms are marked (s) and the layer's (l), and z is from the slab's highest atom under the layer alone. Atoms count as bonded within 1.22 times the sum of their covalent radii plus 0.1 Å, and hollows of different stacking aren't told apart. Wavenumbers are with the slab held still, so by the reduced mass the stretch of a bond to one of its atoms is too low, by up to about half where that atom is much the lighter. The layer is held still too, so the stretch of a heavy atom's bond to one of its light atoms can be several times too low. The layer serves as the surface. Its atoms stay near their places in the lowest arrangement found in which all touch the slab, and none of the slab's moves by over about 1.8 Å. Each energy is taken against that layer alone. Whatever the equation names is added to the whole layer. Whether such a layer would form, or last at a process's temperature, isn't tested here.", "the_layer_alone_in_rev-vdW-DF2": {"copies_by_their_bonds": {"Si to 2 Ni": 4, "Si to 3 Ni and 2 Si": 4, "Si to 2 Ni and 1 Si": 2, "Si to 3 Ni and 1 Si": 2, "Si to 1 Ni": 2}, "contacts_of_bonding_length_between_copies": {"Si–Si": 18}}, "known_errors": ["Against 9 binding energies of H, O and small molecules on Ru, Rh and Ir, derived from measurements, the mean absolute error was 0.33 eV (29% of the mean size) in rev-vdW-DF2, 0.49 (43%) in r²SCAN+rVV10, 0.33 (29%) in optB88-vdW and 0.29 (25%) in RPBE. In rev-vdW-DF2, all of them were too strong. RPBE's error is mostly that of NH₃ and two alkanes, which it binds too weakly or not at all. In rev-vdW-DF2, 7 differences between them of over 0.2 eV (0.61 on average) were 25% off, and 100% had the right sign. So rev-vdW-DF2 missed our pass mark (0.2 eV and 25%, with differences under 50% off and 85% right in sign). Trends between faces are barely tested. No measured case had a halogen, a precursor or a large ligand, or was on Mo or a compound.", "In all 26 whole reactions that were checked against tabulated enthalpies (of metal halides, carbonyls and RuO₄), all four methods put the way from the gaseous precursor to the film too far uphill, by a mean 1.6 to 1.9 eV a molecule (47% to 57% of the mean size). Their spread doesn't show this error, and how it's shared among the steps is unknown.", "That check is of clean faces. Among spectators only two values were checked, water's binding among O on Ru and CO's barrier to burning among O on Rh (with 0.44 of a layer, against the measured 0.5), and the mean absolute error was 0.18 eV (20% of the mean size) in rev-vdW-DF2, 0.33 (37%) in r²SCAN+rVV10, 0.18 (21%) in optB88-vdW and 0.27 (30%) in RPBE. These are too few for a pass.", "A lower arrangement may exist. A fragment that is no step's reactant has seldom had such a start.", "Of 161 random states and tops on covered faces, a search twice as long from another seed found one lower by over 0.1 eV for 29 (18%), by 1.12 eV at most, and only a higher one for 25. It found one for 1 of the 2 that had none.", "In 14 random cases with no spin in the narrower cells, VASP's r²SCAN+rVV10 gave the saddles' heights over their two ends within 0.008 eV of this program's on average (1.0% of their mean size), and 0.04 eV at worst."], "search": "The learned potential PET-MAD relaxed 40 starts, and then 16 changes to the lowest. Another learned potential relaxed the lowest again, with more starts. DFT relaxed 5 of the proposed structures.", "reaction": "Ni(solid) + HCl(g) → NiCl* + 0.5 H2(g)", "its_energy_eV": {"covered": {"rev-vdW-DF2": -1.16, "r²SCAN+rVV10": -1.19, "optB88-vdW": -1.22, "RPBE": -0.99, "range": "0.23 eV, 20% of their mean size (0.06 eV without RPBE)", "signs": "agree"}, "clean": {"rev-vdW-DF2": -1.35, "r²SCAN+rVV10": -1.45, "optB88-vdW": -1.34, "RPBE": -1.02}}, "rise_from_the_clean_face_eV": {"rev-vdW-DF2": 0.18, "r²SCAN+rVV10": 0.26, "optB88-vdW": 0.12, "RPBE": 0.03, "range": "0.23 eV, 156% of their mean size (0.14 eV without RPBE)", "signs": "too near zero to tell"}, "in_rev-vdW-DF2": {"bonded": "Ni to 3 Si", "bonded_on_the_clean_face": "Ni to 2 Ni and 2 Si; Cl to 2 Ni", "bonds_to_the_slab_Å": {"Ni1–Si(l)": [2.22, 2.22, 2.22]}, "own_bonds_Å": {"Ni1–Cl2": 2.1}, "bader_charge_e": -0.81, "bader_charges_e": {"Ni1": -0.28, "Cl2": -0.53}, "work_function_eV": {"the_layer_alone": 4.92, "with_it": 5.58}, "wavenumbers_cm-1": "28 45 149 181 196 398", "structure_Å": "Ni1 0.00 0.00 2.60; Cl2 1.16 0.50 4.28; Si(l) 0.63 -1.82 1.49; Si(l) 0.52 0.70 0.55; Si(l) -1.95 0.25 1.57"}, "run_times": ["a search for a fragment's layers with the learned potential PET-MAD (97 atoms): 3,870 s on 16 vCPUs (AMD EPYC).", "anneals by molecular dynamics, and relaxations with a learned potential, and not DFT (86 atoms): 100 s on one shared H100.", "relaxations with a learned potential, and not DFT, 2 runs (86 to 88 atoms): 1 to 4 s each on one shared H100.", "rev-vdW-DF2 relaxation of a slab in our DFT code, 10 runs (86 to 88 atoms): 54 to 558 s each on 16 vCPUs (AMD EPYC, Intel Xeon).", "rev-vdW-DF2 single point on a slab in our DFT code, with a search for lower electronic states, 5 runs (86 to 88 atoms): 45 to 583 s each on 16 vCPUs (AMD EPYC, Intel Xeon).", "a search for a fragment's poses with the learned potential PET-MAD (88 atoms): 212 s on 16 vCPUs (AMD EPYC).", "r²SCAN+rVV10 single point on a slab in our DFT code, with a search for lower electronic states, 2 runs (86 to 88 atoms): 115 to 350 s each on 16 vCPUs (AMD EPYC, Intel Xeon).", "optB88-vdW single point on a slab in our DFT code, with a search for lower electronic states, 2 runs (86 to 88 atoms): 53 to 66 s each on 16 vCPUs (AMD EPYC, Intel Xeon).", "RPBE single point on a slab in our DFT code, with a search for lower electronic states, 2 runs (86 to 88 atoms): 44 to 58 s each on 16 vCPUs (AMD EPYC).", "rev-vdW-DF2 force constants of an adsorbate by finite differences in our DFT code (88 atoms): 142 s on 16 vCPUs (AMD EPYC)."]}